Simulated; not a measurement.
{"formula": "MnI2", "space_group": "P-3m1", "property": "an insulator's band gap by Slater's half-occupation idea, a semilocal stand-in for GW", "method": {"name": "the DFT-1/2 method, starting from the crystal as relaxed in r²SCAN+U+rVV10 (U = 1.7 eV on Mn)", "program": "VASP 6.6.1; Quantum ESPRESSO 7.5 for the free atoms' tabulated potentials", "run_in": "PBEsol-1/2", "in_general": "Ferreira, Marques and Teles's method (2008) adds to PBEsol the change in an atom's potential on losing half an electron, cut off to give the widest gap. It is self-consistent, without spin–orbit coupling. Against Tran and Blaha's measured gaps (2017), ours average 0.3 eV too wide for 32 semiconductors (at worst 1.0), and too narrow for five wide-gap oxides (0.5), seven wide-gap halides (1.0), and copper(I) oxide and halides (0.9). Quantum ESPRESSO's atomic code gives that change in the potential, and VASP the levels. Our own scripts trim the change, add it to the PAW data, choose the shells and radii, and find the band edges.", "caveats": ["The method is poor for magnets. In our tests the gaps of Fe₂O₃, MnO and NiO lay 0.6, 1.6 and 3.3 eV under the measured ones, Cr₂O₃'s wasn't widened, and CoO's and EuO's stayed closed. Both spins have the same correction here, but Doumont, Tran and Blaha (2019) did little better on the first five with one that depends on the spin. It can also err the other way: ferromagnetic GdN got a least direct gap of 1.9 eV, for a measured optical gap of 0.9 (Trodahl et al., 2007).", "Its base functional and its rule for d shells were kept here partly because the alternatives overshot measured gaps further, and this crystal may have been among those compared."]}, "notes": ["The method is poor for magnets. In our tests the gaps of Fe₂O₃, MnO and NiO lay 0.6, 1.6 and 3.3 eV under the measured ones, Cr₂O₃'s wasn't widened, and CoO's and EuO's stayed closed. Both spins have the same correction here, but Doumont, Tran and Blaha (2019) did little better on the first five with one that depends on the spin. It can also err the other way: ferromagnetic GdN got a least direct gap of 1.9 eV, for a measured optical gap of 0.9 (Trodahl et al., 2007)."], "values": {"band_gap_in_PBEsol-1/2_in_eV": 2.1, "excess_of_the_least_direct_gap_over_the_band_gap_in_PBEsol-1/2_in_eV": 0.14}, "structure": {"cell": {"a": 4.144, "c": 6.843}, "sites": [["Mn", "1a", 0, 0, 0], ["I", "2d", "1/3", "2/3", 0.2438]], "relaxed_in": "r²SCAN+U+rVV10 (U = 1.7 eV on Mn)", "starting_structure": "a calculated one from the Materials Project"}, "notes_on_the_results": {"notes": ["Band gap in PBEsol-1/2, by VASP, on the structure and in the magnetic order that r²SCAN+U+rVV10 gave: 2.10 eV, indirect. The least direct gap is 2.24 eV. That is in the zone of the magnetic cell, which is twice as large as the crystal's primitive cell and folds its bands.", "In plain PBEsol, the valence top's projection on the atoms' orbitals is 60% I p and 40% Mn d. Half an electron was taken from each of I 5p and Mn 3d.", "The radii were scanned on a coarser k-mesh, where plain PBEsol gives a gap of 1.10 eV. With I 5p's potential cut off at 1.91, 2.23 and 2.61 Å, the gap is 2.04, 2.09 and 1.86 eV, against 1.11 without it, so 2.12 Å was taken, at the peak of a curve through those. With Mn 3d's potential cut off at 0.48 and 0.56 Å, the gap is 2.10 and 2.09 eV, against 2.07 without it, so 0.48 Å was taken, though that is the least radius that was tried.", "With the correction, the projection is 50% I p and 50% Mn d at the valence top, and 95% Mn d at the conduction bottom.", "Band gap in r²SCAN+U+rVV10 itself, by our DFT code in the ground state: 2.82 eV, indirect.", "Moments within atomic spheres in PBEsol-1/2: Mn 4.58 μB (r²SCAN+U+rVV10 has 4.63)."]}, "run_times": {"this_calculation": ["VASP, PBEsol-1/2 ground state and band-edge search, with the coarser runs that choose the correction (6 atoms, 72 k-points, spin-polarised): 5.1 min on 16 vCPUs (Intel Xeon)."]}}